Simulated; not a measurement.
{"formula": "CsLaVSe4", "space_group": "P2_1/m", "property": "magnetic ground state among collinear orders", "method": {"name": "r²SCAN+rVV10", "program": "dft", "known_error": "On insulators without a U in our tests, it told rightly whether a magnet has a net moment or is an antiferromagnet in 124 of 135, missed measured ordered moments by 0.4 μB on average, and gave an order to 9 of 22 that really have none. Its competing phases and elements may have used any of our builds. Put on one zero, their energies agreed within 0.13 meV per atom in nine of ten, but about one magnetic run in fifty ended in another state."}, "notes": ["The moments are spins alone, and a site's is that within a sphere whose radius is about 0.4 of its atom's shortest bond.", "A label such as Se1 counts that element's sites, in the structure's order."], "caution": "Some of these results are doubtful; see the notes after them.", "structure": {"cell": {"a": 6.906, "b": 7.01, "c": 9.729, "beta": 108.94}, "sites": [["Cs", "2e", 0.2404, 0.25, 0.4391], ["La", "2e", 0.2765, 0.25, 0.9561], ["V", "2e", 0.7202, 0.25, 0.8287], ["Se", "2e", 0.9085, 0.25, 0.0715], ["Se", "2e", 0.9066, 0.25, 0.6718], ["Se", "4f", 0.4846, 0.503, 0.7886]], "relaxed_in": "r²SCAN+rVV10", "starting_structure": "a calculated one from the Alexandria database"}, "values": {"magnetic_order": "ferromagnetic", "kind_of_order_is_decided_in_this_method": false, "net_moment_μB_per_formula_unit": 1.0, "magnetisation_T": 0.052, "site_moments_μB": {"V": 0.94, "Se1": -0.03, "Se2": -0.04}, "list_of_orders": [{"order": "parallel spins", "energy_meV_per_magnetic_atom": 0}, {"order": "spins opposed in none of the V–V pairs at 5.47 Å, none at 6.91 Å and all at 7.06 Å", "energy_meV_per_magnetic_atom": 0.0}, {"order": "spins opposed in half of the V–V pairs at 5.47 Å, none at 6.91 Å and half at 7.06 Å", "energy_meV_per_magnetic_atom": 0.1}, {"order": "spins opposed in all of the V–V pairs at 5.47 Å, none at 6.91 Å and none at 7.06 Å", "energy_meV_per_magnetic_atom": 1.3}]}, "ground_state": {"method": "r²SCAN+rVV10", "program": "dft", "energy_above_hull_meV_per_atom": 62}, "notes_on_the_results": {"notes": ["By their coarse meshes of k-points, the list's energies can be several meV off.", "The magnetic order is undecided, since the lowest states are too close to rank with confidence. One of them has opposed spins and no net moment, and the values are for another.", "This is the lowest state found from 12 collinear starts. The list's distances and energies, per V, are from rougher runs with fewer k-points, on the structure relaxed from parallel spins. The gap depends on the order: in r²SCAN+rVV10 and on the same k-points, another state, with opposed spins and no net moment, has a gap that is 0.09 eV wider. The list leaves out further states, from +1.3 up.", "Calculated moments can open a gap as narrow as this crystal's in one that is really a metal, as r²SCAN's do in TaSe₂, though a real gap may also be wider."]}}